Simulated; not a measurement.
{"formula": "BaCa2Ag3", "space_group": "P4/mmm", "property": "optical response and colour of a metal", "method": {"name": "r²SCAN", "program": "dft", "known_error": "In our tests on 21 metals, its reflectance near 633 nm missed the measured one by 4 percentage points in the median, but by 19 to 28 in copper, TiN and AuAl₂, and in an earlier test by 38 in VN."}, "notes": ["The spectrum is that of independent particles, without local fields or spin–orbit coupling. The free electrons' damping isn't calculated, but taken as 0.1 eV. The transitions between bands are smeared by 0.1 eV, and their lifetimes, which would smooth peaks and dips, are left out.", "A reflectance is a flat surface's at normal incidence, and the colour is that of its mirror reflection in daylight. They and ε are means over polarisations. The film is free-standing and has that mean ε, and the sunlight is AM1.5G. The sphere is far smaller than the wavelength, and a value for a range is a mean over photon energy. The dip is the lowest clear local minimum from 390 to 750 nm, and its place is only rough.", "r²SCAN puts the filled d bands of Ag too high, so any transitions from them begin too low, in a true metal by some tenths of an eV.", "The lowest plasmon is taken as the first energy at which ε₁ rises through zero with an ε₂ under 2, or under 5 if that zero is sharp. The strongest peak of energy loss can lie far higher."], "structure": {"cell": {"a": 3.837, "c": 11.268}, "sites": [["Ba", "1a", 0, 0, 0], ["Ca", "2g", 0, 0, 0.344], ["Ag", "1d", 0.5, 0.5, 0.5], ["Ag", "2h", 0.5, 0.5, 0.203]], "relaxed_in": "r²SCAN", "starting_structure": "a calculated one from the Alexandria database"}, "values": {"unscreened_plasma_energy_of_free_electrons_eV": 4.34, "least_unscreened_plasma_energy_over_polarisations_eV": 4.28, "polarisation_of_plasmon_and_onset": "none, as they are those of the mean ε", "lowest_plasmon_eV": 7.01, "interband_onset_eV": null, "reflectance_percent": {"450 nm": 56, "550 nm": 51, "633 nm": 47, "650 nm": 48}, "permittivity_at_633_nm": {"ε1": -0.61, "ε2": 9.9}, "dip_in_reflectance": {"wavelength_nm": 620, "reflectance_percent": 46}, "interband_ε2": {"0.5 eV": 65, "0.75 eV": 17, "1 eV": 11, "1.25 eV": 5.4, "1.5 eV": 7.5, "2 eV": 10, "3 eV": 5.6, "5 eV": 3.3}, "plasmonic_quality_−ε1/ε2_at_633_nm": 0.06, "colour_CIELAB": {"L*": 76, "a*": 0, "b*": -7, "C*": 7}, "sunlight_absorbed_by_an_opaque_piece_percent": 37, "daylight_through_a_10_nm_film_percent": 36, "width_of_hyperbolic_range_eV": 0.0, "absorption_of_a_small_sphere_in_water_um2_per_um3": {"400 to 700 nm": 28, "700 to 1350 nm": 11}, "mean_interband_ε2_from_800_to_2500_nm": 15}, "ground_state": {"method": "r²SCAN", "program": "dft", "energy_above_hull_meV_per_atom": 43, "magnetic_order": "none"}, "notes_on_the_results": {"notes": ["The free electrons' plasma energy is 4.34 eV (4.4 across c and 4.3 along c). The mean ε₁ first rises through zero at 3.97 eV, but with an ε₂ of 2.9 that is too damped to count as a plasmon. With such a loss a zero counts only if its width is under a fifth of its energy, and this one's width is 1.95 eV. The lowest zero that is sharp, or has little loss, is the plasmon at 7.01 eV. By axis, the lowest plasmons are: 7.11 eV (a zero at 4.00 eV is too damped) across c and 6.87 eV (a zero at 1.67 eV is too damped) along c.", "Up to 8 eV, the mean ε₂ of the transitions between bands has local peaks of 13 at 2.2 eV and 3.7 at 5.3 eV. It is already over 1 at 0.3 eV, the lowest energy that is looked at, so no onset is given. A clear window, in which it stays under 1 just above the plasmon, is looked for only where the plasmon lies under 5 eV.", "At 633 nm, by axis, ε is −2.8 + 7.5i across c and 3.8 + 15i along c. Depending on the polarisation, it reflects 47% across c and 45% along c, a contrast of 2 points.", "Between 0.5 and 5 eV, a small sphere of it in water absorbs with its most prominent peak at 3.39 eV, where its cross-section for each volume is 135 μm² per μm³ and ε is −3.3 + 1.9i for the polarisation that absorbs most. The sphere's plasmon needs ε₁ near −3.5 and a small ε₂.", "From 5.07 eV to 5.68 eV, ε₁ is negative for one polarisation and positive for another, and that is the widest of several such stretches. But to count as hyperbolic it has to be larger in size than ε₂ in both, and no such range is 0.05 eV wide. Within that stretch it comes nearest at 5.25 eV, where ε is 0.56 + 3.8i across c and −0.50 + 3.5i along c."]}, "run_times": {"this_property": ["r²SCAN single point with independent-particle optics (6 atoms, 384 k-points, 192-point k-mesh for the optics, 107 bands, k·p interpolation between the k-points): 37 s on 4 vCPUs (AMD EPYC)."]}}